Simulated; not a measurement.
{"formula": "CaGa2O4", "space_group": "Pna2_1", "property": "relaxed structure and ground state", "method": {"name": "r²SCAN0", "program": "dft", "in_general": "The crystal is relaxed with density functional theory in a plane-wave PAW code, using r²SCAN0, a hybrid of r²SCAN with a quarter of exact exchange, with spin. DFT starts from a learned potential's guess (PET-MAD or PET-OMat) where that lies near the starting structure, and from the starting structure too where the guess goes far. A few collinear magnetic orders are tried wherever a moment survives, and the relaxation keeps the starting symmetry unless such an order lowers it. All this is at 0 K, for perfectly ordered crystals, without zero-point energy, spin–orbit coupling, a Hubbard U or long-range dispersion forces. Here r²SCAN relaxes each crystal first and searches its magnetic orders. r²SCAN0 then relaxes it again on a coarser k-mesh, and its energy is corrected to the usual mesh by the change that r²SCAN shows between the two. In HSE06, where we tested it, that leaves an error of about 2 meV per atom in an insulator, and up to 20 in a metal. Where both functionals give a crystal no moments and a gap of over 0.15 eV, and r²SCAN shows that the coarser mesh displaces its structure, that is corrected in the same way."}, "structure": {"cell": {"a": 10.278, "b": 7.696, "c": 9.096}, "sites": [["Ca", "4a", 0.1141, 0.0035, 0], ["Ca", "4a", 0.1796, 0.494, 0.0479], ["Ga", "4a", 0.0941, 0.6853, 0.6711], ["Ga", "4a", 0.1162, 0.284, 0.6723], ["Ga", "4a", 0.1295, 0.692, 0.3445], ["Ga", "4a", 0.1518, 0.24, 0.3452], ["O", "4a", 0.0319, 0.4768, 0.6086], ["O", "4a", 0.0414, 0.2401, 0.8512], ["O", "4a", 0.0469, 0.1744, 0.1943], ["O", "4a", 0.092, 0.1356, 0.515], ["O", "4a", 0.1805, 0.6578, 0.8427], ["O", "4a", 0.1958, 0.4706, 0.3199], ["O", "4a", 0.2051, 0.7462, 0.5218], ["O", "4a", 0.2045, 0.7937, 0.1792]], "relaxed_in": "r²SCAN0", "starting_structure": "a measured one from the Crystallography Open Database", "before_relaxation": {"space_group": "Pna2_1", "cell": {"a": 10.189, "b": 7.725, "c": 9.032}, "sites": [["Ca", "4a", 0.114, 0.0009, 0], ["Ca", "4a", 0.1777, 0.4919, 0.0477], ["Ga", "4a", 0.094, 0.6867, 0.671], ["Ga", "4a", 0.1174, 0.2848, 0.6718], ["Ga", "4a", 0.1286, 0.6914, 0.3439], ["Ga", "4a", 0.1521, 0.2415, 0.3446], ["O", "4a", 0.031, 0.482, 0.6108], ["O", "4a", 0.045, 0.238, 0.8538], ["O", "4a", 0.048, 0.169, 0.1938], ["O", "4a", 0.094, 0.131, 0.5188], ["O", "4a", 0.179, 0.668, 0.8458], ["O", "4a", 0.196, 0.473, 0.3218], ["O", "4a", 0.202, 0.76, 0.5228], ["O", "4a", 0.203, 0.791, 0.1788]]}}, "values": {"volume_Å3_per_atom": 12.85, "density_g_per_cm3": 4.5, "formation_energy_eV_per_atom": -2.503, "band_gap_eV": 6.09, "least_direct_gap_eV": 6.09, "magnetic_order": "none"}, "measured": ["Measured at an unlisted temperature: a = 10.189 Å, b = 7.725 Å and c = 9.032 Å (Zeitschrift für anorganische und allgemeine Chemie, 1973; COD 2002270). The relaxed volume is 1.2% larger. In the measured cell, the relaxed fractional coordinates put every atom within 0.12 Å of its measured place."], "notes_on_the_results": {"notes": ["Relaxed CaGa₂O₄: space group Pna2_1, 56 atoms in the primitive cell, 12.85 Å³ per atom, 4.50 g/cm³", "Neighbours: Ca1 has 7 O (6 at 2.31 to 2.64 and 1 at 3.10 Å) [1 more O at 3.51 Å]. Ca2 has 7 O (6 at 2.25 to 2.61 and 1 at 3.01 Å) [1 more O at 3.11 Å]. Ga1, Ga2 and Ga4 have 4 O at 1.81 to 1.85 Å [GaO₄, with angles of 96 to 127°]. Ga3 has 4 O at 1.83 to 1.86 Å [GaO₄ tetrahedron, angles 98 to 128°]. O1 and O3 have 2 Ga at 1.81 to 1.82 Å (113 to 117° apart) and 1 Ca at 2.25 to 2.31 Å. O2 and O5 have 2 Ga at 1.81 to 1.84 Å (109 to 116° apart) and 2 Ca (1 at 2.25 to 2.39 and 1 at 3.01 to 3.10 Å). O4 and O8 have 2 Ga at 1.85 to 1.86 Å (110 to 115° apart) and 2 Ca at 2.38 to 2.61 Å. O6 has 2 Ga at 1.85 Å (141° apart) and 2 Ca at 2.49 and 2.56 Å. O7 has 2 Ga at 1.83 and 1.84 Å (109° apart) and 2 Ca at 2.26 and 2.64 Å. The shortest Ga–Ga distance is 2.98 Å, Ca–Ga 3.14 Å and Ca–Ca 3.86 Å.", "Formation energy: −2.503 eV per atom, from fcc Ca (space group Fm-3m), α-Ga (space group Cmce) and O₂ molecules.", "Magnetism: no moments.", "r²SCAN had relaxed the crystal to 13.02 Å³ per atom.", "Band gap (r²SCAN0): 6.09 eV, direct, at Γ. On this structure r²SCAN's gap is 3.88 eV, and direct."]}, "run_times": {"this_calculation": ["The learned potential PET-MAD, first guess at the structure, which DFT may not use (56 atoms): 25 s on 4 vCPUs (AMD EPYC).", "r²SCAN single point, 3 runs (56 atoms): from 16 s (4 k-points) to 93 s (3×3×3 k-mesh, spin-polarised) on 4 vCPUs (AMD EPYC), summing to 3.0 min.", "r²SCAN single point (56 atoms, 72 k-points): 45 s on 16 vCPUs (AMD EPYC).", "r²SCAN relaxation (56 atoms, 3×3×3 k-mesh, 5 steps): 4 s on one H100 GPU.", "r²SCAN0 relaxation (56 atoms, 4 k-points, 5 steps): 2.2 min on 16 vCPUs (AMD EPYC).", "r²SCAN single point with band energies, 2 runs (56 atoms, 3×3×3 k-mesh): 20 s (bands at 8 k-points) and 81 s (bands at 47 k-points) on 16 vCPUs.", "r²SCAN0 single point (56 atoms, 8 k-points): 43 s on 32 vCPUs (AMD EPYC).", "Together these used 1.9 vCPU-hours and 4 s of an H100."]}}